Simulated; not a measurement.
{"formula": "BaCaAg2As2", "space_group": "P-3m1", "property": "band gap under pressure", "method": {"name": "r²SCAN+rVV10, from cells of slightly less and more volume with the shape and atoms relaxed, at 0 K", "program": "dft", "known_error": "In our tests of r²SCAN on nine mostly stiff crystals without moments, the gap's dE/d ln V was on average 1.0 eV from the measured one and its dE/dP 7 meV per GPa, though a soft crystal's error per GPa can be many times that."}, "caution": "The crystal's structure or ground state is in some doubt; see the notes after the results.", "values": {"gap_slope_with_pressure_meV_per_GPa": 63.1, "gap_slope_with_log_volume_eV": -3.47, "least_direct_gap_slope_with_log_volume_eV": -3.47, "hydrostatic_bulk_modulus_GPa": 54.9}, "structure": {"cell": {"a": 4.533, "c": 8.227}, "sites": [["Ba", "1a", 0, 0, 0], ["Ca", "1b", 0, 0, 0.5], ["Ag", "2d", "1/3", "2/3", 0.2897], ["As", "2d", "1/3", "2/3", 0.7307]], "relaxed_in": "r²SCAN+rVV10", "starting_structure": "a calculated one from the Alexandria database"}, "ground_state": {"method": "r²SCAN+rVV10", "program": "dft", "energy_above_hull_meV_per_atom": 18, "band_gap_eV": 0.31, "magnetic_order": "none"}, "notes_on_the_results": {"notes": ["With 1% less and more volume (steps of 0.01 in ln V), and the shape and atoms relaxed, the pressure changes by +0.56 and −0.54 GPa, which is a bulk modulus of 54.9 GPa. Each 1% of volume changes a by 0.21% and c by 0.59%.", "The r²SCAN+rVV10 gap changes by +35 meV when squeezed and by −35 meV when stretched, so dE/d ln V is −3.47 eV and dE/dP is 63.1 meV per GPa.", "The gap stays direct, so the least direct gap has nearly the same slope.", "The remaining notes are on the crystal's structure and ground state.", "In r²SCAN+rVV10, a gap as narrow as this crystal's is often half the real one, or less."]}, "run_times": {"this_property": ["r²SCAN+rVV10 relaxation in a fixed cell, 5 runs (6 atoms, 320 k-points): from 6 s (1 step) to 11 s (4 steps) on 16 vCPUs (AMD EPYC), summing to 39 s.", "r²SCAN+rVV10 single point with band energies, 3 runs (6 atoms, 196 k-points, bands at 46 k-points): 10 to 11 s each on 4 vCPUs (AMD EPYC), summing to 31 s.", "Together these used 12 vCPU-minutes."]}}